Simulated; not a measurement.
{"formula": "(NH4)2NaAlF6", "space_group": "Fm-3m", "property": "large polarons", "method": {"name": "r²SCAN, by Fröhlich's model and Feynman's solution of it, from the band masses, the Born charges and the vibrations at Γ", "program": "dft", "known_error": "In our tests on six simple semiconductors and halides, the electrons' coupling lay within 20% of the value that follows from measurements in five (listed by Devreese, arXiv:cond-mat/0004497) and was half of it in CuCl (whose measured phonon we took from memory), and holes, edges of d or f bands and compounds of Pb, Bi or Po weren't tested."}, "notes": ["Masses are in electron masses, at the polar phonons' energy from each band edge, and α is the Fröhlich coupling. The model leaves out short-range forces, which can trap a carrier whatever its α.", "The remaining notes are on the crystal's structure and ground state.", "The gap in r²SCAN is typically 20 to 30% too narrow, by our tests."], "caution": "Some of these results are doubtful; see the notes after them.", "structure": {"cell": {"a": 8.364}, "sites": [["Na", "4a", 0, 0, 0], ["Al", "4b", 0.5, 0.5, 0.5], ["N", "8c", 0.25, 0.25, 0.25], ["H", "32f", 0.3204, 0.3204, 0.3204], ["F", "24e", 0.2832, 0, 0]], "relaxed_in": "r²SCAN", "starting_structure": "a measured one from the Crystallography Open Database"}, "values": {"electron_frohlich_coupling": null, "electron_polaron_binding_meV": null, "electron_polaron_mass_m_e": null, "hole_frohlich_coupling": null, "hole_polaron_binding_meV": null, "hole_polaron_mass_m_e": null, "mean_longitudinal_polar_phonon_meV": null}, "ground_state": {"method": "r²SCAN", "program": "dft", "energy_above_hull_meV_per_atom": 0, "magnetic_order": "none"}, "notes_on_the_results": {"notes": ["A vibration at Γ is imaginary, at 318i cm⁻¹, so the crystal would distort. That vibration's kinetic energy is 96% H.", "ε∞ is 2.02. What follows is for the undistorted crystal, and leaves out any vibration that stays imaginary with the long wave's own field. By the others, 1/ε∞ − 1/ε₀, as a mean over directions, is 0.340. The longitudinal polar modes that screen most lie between 35 and 79 meV. Of all this, only ε∞ counts as a value.", "Electrons, at Γ: the conductivity mass is 0.54, and α uses ⟨√m⟩² = 0.54. Summed over the polar modes, α is 4.07, and with a mean phonon of 56 meV the length √(ħ/2mω) is 11.3 Å. The polaron is bound by 240 meV, and its mass is 1.4. None of these numbers for the electrons counts as a value, since the crystal would distort.", "Holes, at Γ: the conductivity mass is 6.8, and α uses ⟨√m⟩² = 7.7, over 3 bands. Summed over the polar modes, α is 15.42, and with a mean phonon of 56 meV the length √(ħ/2mω) is 3.0 Å. The polaron is bound by 1560 meV, and its mass is 8200. The bands' mixing, which is left out, would make the polaron heavier. By direction and band, the masses run from about 3.6 to 65 or more, so one mass stands for them only roughly. The polaron's binding and mass are unsure, since so strongly coupled a carrier may well trap itself and hop, which a large polaron's model doesn't describe. None of these numbers for the holes counts as a value, since the crystal would distort."]}, "run_times": {"this_property": ["r²SCAN DFPT Γ-point phonons, permittivity and Born charges with their ground state (18 atoms, 4×4×4 k-mesh, further k-points of its own for the field's response): 15 s on 16 vCPUs (AMD EPYC).", "r²SCAN single point with band energies (18 atoms, 4×4×4 k-mesh, bands at 49 k-points): 8 s on 4 vCPUs (AMD EPYC).", "Together these used 4.5 vCPU-minutes."]}}